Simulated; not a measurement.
{"formula": "BaSr2In3", "space_group": "P4/mmm", "property": "plasma frequency and Fermi velocity", "method": {"name": "r²SCAN", "program": "The DFT code and BoltzTraP2 26.3.1", "known_error": "In our tests on 28 metals, its plasma frequencies missed the measured ones by 13% in the median and were mostly too high, most of all in the magnets Fe and FeSn, at 1.7 and 2.6 times the measured."}, "notes": ["BoltzTraP2 interpolated the bands from 243 irreducible k-points. The sums over the Fermi surface are at 300 K, without spin–orbit coupling. The plasma frequency is Drude's, unscreened. All electrons are taken to have one mean free path λ, which isn't calculated. Correlations that make electrons heavier are left out."], "structure": {"cell": {"a": 4.121, "c": 12.401}, "sites": [["Ba", "1a", 0, 0, 0], ["Sr", "2g", 0, 0, 0.3393], ["In", "1d", 0.5, 0.5, 0.5], ["In", "2h", 0.5, 0.5, 0.1824]], "relaxed_in": "r²SCAN", "starting_structure": "a calculated one from the Alexandria database"}, "values": {"plasma_frequency_eV": 4.8, "rms_fermi_velocity_1e5_m_per_s": 7.18, "resistivity_times_mean_free_path_1e-16_ohm_m2": 16.0, "lowest_plasma_frequency_eV": 4.38, "highest_plasma_frequency_eV": 5.0, "resistivity_times_mean_free_path_along_best_axis_1e-16_ohm_m2": 14.8, "resistivity_times_mean_free_path_along_worst_axis_1e-16_ohm_m2": 19.4}, "ground_state": {"method": "r²SCAN", "program": "dft", "energy_above_hull_meV_per_atom": 37, "magnetic_order": "none"}, "notes_on_the_results": {"notes": ["The plasma frequency is 5.00 eV in the ab plane and 4.38 along c, with a root mean square of 4.80. On their own k-mesh, these sums have 0.60 states per eV and atom at the Fermi level.", "The resistivity times λ is 14.8 × 10⁻¹⁶ Ω m² in the ab plane and 19.4 along c, with a harmonic mean of 16.0."]}, "run_times": {"this_property": ["r²SCAN single point with band energies, 2 runs (6 atoms, 196 k-points): 12 s (bands at 105 k-points) and 13 s (bands at 50 k-points) on 4 vCPUs (AMD EPYC).", "r²SCAN single point with band energies, 3 runs (6 atoms, 196 k-points): from 10 s (bands at 320 k-points) to 11 s (bands at 243 k-points) on 16 vCPUs (AMD EPYC), summing to 32 s.", "BoltzTraP2, band interpolation and Boltzmann transport, 3 runs (6 atoms, 7 bands): from 11 s (243 irreducible k-points) to 12 s (105 irreducible k-points) on 4 vCPUs (AMD EPYC), summing to 35 s.", "Together these used 13 vCPU-minutes."]}}